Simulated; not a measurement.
{"formula": "Zr2Co6C", "space_group": "Fm-3m", "property": "magnetic ground state among collinear orders", "method": {"name": "r²SCAN", "program": "dft", "known_error": "On metals of V to Ni other than oxides and halides in our tests, it told rightly whether a magnet has a net moment or is an antiferromagnet in 82 of 96, made strong magnets' net moments 14% too large on average, and gave moments to 13 of 22 that have no magnetic order. Its competing phases and elements may have used any of our builds. Put on one zero, their energies agreed within 0.13 meV per atom in nine of ten, but about one magnetic run in fifty ended in another state."}, "notes": ["The moments are spins alone, and a site's is that within a sphere whose radius is about 0.4 of its atom's shortest bond.", "Moments that are too large can reverse the polarisation's sign, as they do in iron.", "r²SCAN puts the magnetic metals Cr, Fe and Co too low in energy beside many of their compounds, so one that has been made can seem unstable, most of all where that element is among its competing phases.", "In our tests r²SCAN made most magnetic metals' net moments too large, a few by over half. A weak moment can be several times too large, and even a large one may not be real."], "caution": "Some of these results are doubtful; see the notes after them.", "structure": {"cell": {"a": 7.478}, "sites": [["Zr", "8c", 0.25, 0.25, 0.25], ["Co", "24e", 0.2541, 0, 0], ["C", "4a", 0, 0, 0]], "relaxed_in": "r²SCAN", "starting_structure": "a calculated one, made by putting other elements into a structure from the Materials Project or the Crystallography Open Database and relaxing it with the learned potential PET-OMat"}, "values": {"magnetic_order": "ferromagnetic", "kind_of_order_is_decided_in_this_method": true, "net_moment_μB_per_formula_unit": 1.98, "magnetisation_T": 0.22, "site_moments_μB": {"Zr": -0.17, "Co": 0.5, "C": -0.03}, "spin_polarisation_at_fermi_level_percent": -82, "list_of_orders": [{"order": "parallel spins", "energy_meV_per_magnetic_atom": 0}, {"order": "spins opposed in none of the Co–Co pairs at 2.60 Å, 2/3 at 2.69 Å and none at 3.68 Å (0.7 μB on Co)", "energy_meV_per_magnetic_atom": 17.4}, {"order": "spins opposed in none of the Co–Co pairs at 2.60 Å, half at 2.69 Å and none at 3.68 Å (0.7 μB on Co)", "energy_meV_per_magnetic_atom": 18.5}, {"order": "spins opposed in half of the Co–Co pairs at 2.60 Å, half at 2.69 Å and all at 3.68 Å", "energy_meV_per_magnetic_atom": 28}]}, "ground_state": {"method": "r²SCAN", "program": "dft", "energy_above_hull_meV_per_atom": 175}, "notes_on_the_results": {"notes": ["By their coarse meshes of k-points, the list's energies can be several meV off.", "The polarisation is averaged over about 0.1 eV, and is negative since it favours the minority spin.", "This is the lowest state found from 11 collinear starts. The list's distances and energies, per Co, are from rougher runs with fewer k-points, on the structure relaxed from parallel spins. With the two compared states relaxed and with the full k-points, the best other state lies 8.4 meV per Co higher. The best other state turns over less often than the simplest orders do, as with two layers up and two down, or unevenly, as with one spin in four. Against parallel spins, the lowest of the simplest lies at +26 meV per Co with the full k-points. The list leaves out further states, from +32 up.", "The best other state, which lay at +17.4 meV per Co in the rougher runs, has relaxed into a structure that differs from the ground state's by a strain of up to 1.8% and shifts of up to 0.04 Å. A start with parallel spins that is relaxed from there reaches no clearly lower form."]}}